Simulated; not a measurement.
{"formula": "NaBrO3", "space_group": "P2_13", "property": "relaxed structure and ground state", "method": {"name": "B3LYP", "program": "dft", "in_general": "The crystal is relaxed with density functional theory in a plane-wave PAW code, using B3LYP, a hybrid functional that was fitted to molecules, with a fifth of exact exchange, with spin. DFT starts from a learned potential's guess (PET-MAD or PET-OMat) where that lies near the starting structure, and from the starting structure too where the guess goes far. A few collinear magnetic orders are tried wherever a moment survives, and the relaxation keeps the starting symmetry unless such an order lowers it. All this is at 0 K, for perfectly ordered crystals, without zero-point energy, spin–orbit coupling, a Hubbard U or long-range dispersion forces. Here r²SCAN relaxes each crystal first and searches its magnetic orders. B3LYP then relaxes it again on a coarser k-mesh, and its energy is corrected to the usual mesh by the change that r²SCAN shows between the two. In HSE06, where we tested it, that leaves an error of about 2 meV per atom in an insulator, and up to 20 in a metal. Where both functionals give a crystal no moments and a gap of over 0.15 eV, and r²SCAN shows that the coarser mesh displaces its structure, that is corrected in the same way."}, "structure": {"cell": {"a": 6.789}, "sites": [["Na", "4a", 0.0784, 0.0784, 0.0784], ["Br", "4a", 0.4057, 0.4057, 0.4057], ["O", "12b", 0.0049, 0.2119, 0.403]], "relaxed_in": "B3LYP", "starting_structure": "a measured one from the Crystallography Open Database", "before_relaxation": {"space_group": "P2_13", "cell": {"a": 6.707}, "sites": [["Na", "4a", 0.0775, 0.0775, 0.0775], ["Br", "4a", 0.4067, 0.4067, 0.4067], ["O", "12b", 0.0085, 0.2118, 0.4036]]}}, "values": {"volume_Å3_per_atom": 15.64, "density_g_per_cm3": 3.2, "formation_energy_eV_per_atom": -0.518, "band_gap_eV": 6.68, "least_direct_gap_eV": 6.68, "magnetic_order": "none"}, "measured": ["Measured at an unlisted temperature: a = 6.707 Å (Abrahams and Bernstein, Acta Crystallographica B 33, 3601, 1977; COD 2106225). The relaxed volume is 3.7% larger. In the measured cell, the relaxed fractional coordinates put every atom within 0.03 Å of its measured place."], "notes_on_the_results": {"notes": ["Relaxed NaBrO₃: space group P2_13, 20 atoms in the primitive cell, 15.64 Å³ per atom, 3.20 g/cm³", "Neighbours: Na has 6 O (3 at 2.43 and 3 at 2.55 Å) [NaO₆ octahedron, angles 81 to 106°]. Br has 3 O at 1.67 Å [BrO₃ trigonal pyramid]. O has 1 Br at 1.67 Å and 2 Na at 2.43 and 2.55 Å.", "Formation energy: −0.518 eV per atom, from bcc Na (space group Im-3m), solid Br₂ (space group Cmce) and O₂ molecules.", "Magnetism: no moments.", "r²SCAN had relaxed the crystal to 14.85 Å³ per atom.", "Band gap (B3LYP): 6.68 eV, direct, at a point near k = (0.4, 0, 0). On this structure r²SCAN's gap is 5.23 eV, and direct. Here k is in the reciprocal axes of the conventional cell."]}, "run_times": {"this_calculation": ["r²SCAN single point, 4 runs (20 atoms): from 3 s (3×3×3 k-mesh) to 15 s (32 k-points, spin-polarised) on 4 vCPUs (AMD EPYC), summing to 31 s.", "r²SCAN relaxation (20 atoms, 32 k-points, 5 steps): 17 s on 4 vCPUs (AMD EPYC).", "B3LYP relaxation (20 atoms, 3×3×3 k-mesh, 5 steps): 63 s on 16 vCPUs (AMD EPYC).", "r²SCAN single point with band energies, 3 runs (20 atoms, 32 k-points): from 7 s (bands at 7 k-points) to 18 s (bands at 33 k-points) on 4 vCPUs (AMD EPYC), summing to 35 s.", "B3LYP single point with band energies (20 atoms, 3×3×3 k-mesh, bands at 2 k-points): 22 s on 16 vCPUs (AMD EPYC).", "Together these used 28 vCPU-minutes."]}}